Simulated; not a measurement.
{"formula": "BaCeO2Cl", "space_group": "P4mm", "property": "relaxed structure and formation energy", "method": {"name": "r²SCAN+U (U = 1 eV on Ce)", "program": "dft", "known_error": "On oxides and halides of Ce and uranium in our tests, it missed measured formation enthalpies by 0.04 eV per atom on average."}, "notes": ["A learned potential took the relaxation's first steps, and DFT finished it. No distortion of lower symmetry was looked for, except any that an order of spins or orbitals brings, so the crystal may be unstable against one.", "The hull is built from a list of measured and predicted phases of these elements, in the same method. Most of those were relaxed by a learned potential and then loosely by DFT, which in a few left the potential's cell as it was.", "The energies of the metals with a U, and of O₂, F₂ and Cl₂, each have a shift that is fitted to measured formation enthalpies.", "The formation energy is relative to bcc Ba, Ce's fitted energy, O₂'s fitted energy and Cl₂'s fitted energy.", "Our list of phases has no other structure of this formula, so none was compared.", "The electrons with a U may settle in several states, and this is the lowest that a search found in this cell. The moment on Ce is the spin alone, without the orbital moment, which opposes the spin and is usually larger.", "In our tests on UO₂, CeO₂ and CeF₃, the gap in r²SCAN+U was about 1 to 3 eV too narrow (against the measured gaps in Chen and Kaltsoyannis, J. Phys. Chem. C 126, 11426, 2022; Lukens et al., Chemical Science, 2023; and Itoh et al., Journal of Luminescence, 2009).", "r²SCAN+U can choose the wrong magnetic order, or give one to a crystal that really has none."], "caution": "Some of these results are doubtful; see the notes after them.", "structure": {"cell": {"a": 4.338, "c": 6.689}, "sites": [["Ba", "1a", 0, 0, 0], ["Ce", "1b", 0.5, 0.5, 0.3333], ["O", "2c", 0.5, 0, 0.2168], ["Cl", "1b", 0.5, 0.5, 0.7736]], "relaxed_in": "r²SCAN+U (U = 1 eV on Ce)", "before_relaxation": {"source": "a calculated one from the Alexandria database", "space_group": "P4mm", "cell": {"a": 4.301, "c": 6.825}, "sites": [["Ba", "1a", 0, 0, 0], ["Ce", "1b", 0.5, 0.5, 0.3419], ["O", "2c", 0.5, 0, 0.2241], ["Cl", "1b", 0.5, 0.5, 0.77]]}}, "values": {"formation_energy_eV_per_atom": -3.313, "energy_above_hull_meV_per_atom": 71, "band_gap_eV": 0.88, "gap_is_direct": false, "least_direct_gap_eV": 0.91, "density_g_per_cm3": 4.55, "volume_Å3_per_atom": 25.18, "magnetic_order": "ferromagnetic", "kind_of_order_is_decided_in_this_method": false, "net_moment_μB_per_formula_unit": 1.0, "dimensions_of_bonding": 3, "is_polar": true, "nearest_neighbours_Å": {"Ce–O": 2.31, "Ba–O": 2.61, "Ce–Cl": 2.95}, "neighbours": {"Ba": "4 O at 2.61 Å and 4 Cl at 3.42 Å", "Ce": "4 O at 2.31 Å and 1 Cl at 2.95 Å [CeO₄Cl square pyramid; 1 more Cl at 3.74 Å]", "O": "2 Ce at 2.31 Å (140° apart) and 2 Ba at 2.61 Å", "Cl": "1 Ce at 2.95 Å and 4 Ba at 3.42 Å"}, "shortest_distances_of_other_pairs_Å": {"Ba–Ce": 3.79}, "lowest_mixture_of_other_formulas": [{"formula": "BaCe2O4", "space_group": "Pnma", "share_of_atoms": 0.467, "formation_energy_eV_per_atom": -3.552, "structure_is_from": "the Materials Project"}, {"formula": "Ba4OCl6", "space_group": "P6_3mc", "share_of_atoms": 0.367, "formation_energy_eV_per_atom": -2.984, "structure_is_from": "the Materials Project"}, {"formula": "Ce2O3", "space_group": "Ia-3", "share_of_atoms": 0.167, "formation_energy_eV_per_atom": -3.795, "structure_is_from": "the Materials Project"}], "energy_above_that_mixture_meV_per_atom": 71}, "notes_on_the_results": {"notes": ["Another state ties with parallel spins, which are shown by convention.", "The lowest orders that were compared lie within 1 meV per magnetic atom of each other, so in this method the crystal would order only below about 10 K, if at all, unless other pairs of spins couple more strongly.", "Through its 4 O and 4 Cl, Ba shares faces with 4 Ba, edges with 4 Ce, and corners with 4 Ba and 4 Ce. Through its 4 O and 1 Cl, Ce shares edges with 4 Ba, and corners with 4 Ba and 4 Ce (Ce–O–Ce 140°).", "The magnetic order is undecided, since the lowest states are too close to rank with confidence.", "The gap depends on the order: in r²SCAN+U and on the same k-points, another state, with opposed spins and no net moment, has a gap that is 0.07 eV wider.", "Occupations of the f shells' natural orbitals, out of 1 for each spin, with U = 1 eV on Ce: Ce, majority 0.98, 0.04 × 2, 0.02, 0.01 × 3 and minority 0.03 × 2, 0.02, 0.01 × 3, 0.00.", "The band gap is indirect, from X to Γ. Both edges of the gap belong to the majority spin. The least direct gap within one spin lies at Γ."]}, "run_times": {"relaxation_and_ground_state": ["The learned potential PET-MAD, first guess at the structure, which DFT may not use (5 atoms): 14 s on 4 vCPUs (AMD EPYC).", "r²SCAN+U single point, 17 runs: from 8 s (5 atoms, 36 k-points, spin-polarised, light settings) to 67 s (5 atoms, 294 k-points, spin-polarised) on 4 vCPUs (Intel Xeon), summing to 8.8 min.", "r²SCAN+U search for the lowest filling of the orbitals, 2 runs (5 atoms, 32 k-points, spin-polarised, light settings): 8 to 10 s each on 4 vCPUs (Intel Xeon).", "r²SCAN+U relaxation (5 atoms, 150 k-points, spin-polarised, 7 steps): 2.3 min on 4 vCPUs (Intel Xeon).", "r²SCAN+U single point with band energies, 2 runs (5 atoms, 288 k-points, spin-polarised): 39 s (bands at 7 k-points) and 55 s (bands at 100 k-points) on 4 vCPUs (Intel Xeon).", "Together these used 53 vCPU-minutes."]}}